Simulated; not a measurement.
{"formula": "Tl3Nd2HoS6", "space_group": "C2/m", "property": "relaxed structure and formation energy", "method": {"name": "r²SCAN+rVV10", "program": "our DFT code"}, "notes": ["A learned potential took the relaxation's first steps, and DFT finished it. No distortion of lower symmetry was looked for, except any that an order of spins or orbitals brings, so the crystal may be unstable against one.", "The values with spin–orbit coupling rest on a further run, with no atom moved. All the others leave it out. In our tests on six compounds, our DFT code and VASP differed by 0.01 eV per atom on average in the coupling's effect on the formation energy.", "The hull is built from a list of measured and predicted phases of these elements, in the same method. Most of those were relaxed by a learned potential and then loosely by DFT, which in a few left the potential's cell as it was.", "A label such as Tl1 counts that element's sites, in the structure's order.", "Our list of phases has no other structure of this formula, so none was compared.", "Nd and Ho are calculated as trivalent, with their 4f electrons held in the core, so those moments and levels are left out. Their PAW files are pslibrary's, regenerated with an added f projector that was set by agreement with VASP.", "Holding 4f in the core leaves false steps in formation energy from one lanthanide to the next. The energy above the hull mostly cancels these steps. A frozen 4f shell overstates the lanthanides' contraction. In our r²SCAN tests against measured cells, insulators' volumes were typically 2% too large with Pr or Nd and 1 to 2% too small with Dy to Tm, against 0.5% too large with Y, La or Lu.", "The gap in r²SCAN+rVV10 is typically 20 to 30% too narrow, by our tests.", "Its values with spin–orbit coupling are our DFT code's without it, plus the changes that VASP finds in r²SCAN, since our DFT code can't add it with our PAW files that hold 4f electrons in the core."], "values": {"formation_energy_eV_per_atom": -1.697, "energy_above_hull_meV_per_atom": 4, "band_gap_eV": 1.77, "gap_is_direct": false, "least_direct_gap_eV": 2.25, "density_g_per_cm3": 6.48, "volume_Å3_per_atom": 26.88, "magnetic_order_without_4f_moments": "none", "formation_energy_with_spin_orbit_eV_per_atom": -1.662, "band_gap_with_spin_orbit_eV": 1.73, "least_direct_gap_with_spin_orbit_eV": 2.07, "dimensions_of_bonding": 3, "is_polar": false, "nearest_neighbours_Å": {"Ho–S": 2.74, "Nd–S": 2.83, "Tl–S": 3.2}, "neighbours": {"Tl1": "6 S (4 at 3.20 and 2 at 3.27 Å) [TlS₆ octahedron, angles 76 to 104°]", "Tl2": "6 S (4 at 3.20 and 2 at 3.27 Å) [TlS₆ octahedron, angles 76 to 102°]", "Nd": "6 S (2 at 2.83, 2 at 2.84 and 2 at 2.85 Å) [NdS₆ octahedron, angles 84 to 94°]", "Ho": "6 S (4 at 2.74 and 2 at 2.75 Å) [HoS₆ octahedron]", "S1": "1 Ho at 2.75 Å, 2 Nd at 2.85 Å and 3 Tl (2 at 3.20 and 1 at 3.27 Å)", "S2": "1 Ho at 2.74 Å, 2 Nd at 2.83 and 2.84 Å and 3 Tl (2 at 3.20 and 1 at 3.27 Å)"}, "lowest_mixture_of_other_formulas": [{"formula": "TlNdS2", "space_group": "R-3m", "share_of_atoms": 0.667, "formation_energy_eV_per_atom": -1.681, "structure_is_from": "the Materials Project"}, {"formula": "TlHoS2", "space_group": "R-3m", "share_of_atoms": 0.333, "formation_energy_eV_per_atom": -1.741, "structure_is_from": "the Materials Project"}], "energy_above_that_mixture_meV_per_atom": 4}, "structure": {"cell": {"a": 7.078, "b": 12.255, "c": 7.802, "beta": 107.58}, "sites": [["Tl", "2a", 0, 0, 0], ["Tl", "4g", 0, 0.332, 0], ["Nd", "4h", 0, 0.1666, 0.5], ["Ho", "2d", 0, 0.5, 0.5], ["S", "4i", 0.2461, 0, 0.7062], ["S", "8j", 0.2293, 0.3388, 0.7036]], "relaxed_in": "r²SCAN+rVV10", "before_relaxation": {"source": "a calculated one from the Alexandria database", "space_group": "C2/m", "cell": {"a": 7.15, "b": 12.379, "c": 7.875, "beta": 107.61}, "sites": [["Tl", "2a", 0, 0, 0], ["Tl", "4g", 0, 0.3324, 0], ["Nd", "4h", 0, 0.1667, 0.5], ["Ho", "2d", 0, 0.5, 0.5], ["S", "4i", 0.2442, 0, 0.7031], ["S", "8j", 0.2287, 0.3384, 0.7009]]}}, "notes_on_the_results": {"notes": ["Through its 6 S, each Tl shares edges with 6 Tl, 4 Nd and 2 Ho, and corners with 4 Nd and 2 Ho. Through its 6 S, Nd shares edges with 6 Tl, 3 Nd and 3 Ho, and corners with 6 Tl. Through its 6 S, Ho shares edges with 6 Tl and 6 Nd, and corners with 6 Tl.", "The formation energy is relative to hcp Tl, double hcp Nd, hcp Ho (taken without spin, though weak 5d moments would lower that metal by about 20 meV per atom in r²SCAN with 4f frozen) and orthorhombic S₈.", "No moments survive from a start with parallel spins.", "The band gap is indirect, from the zone-boundary point k = (0, 0, 0.5) to a point near k = (0.35, 1, −0.42). The least direct gap lies at a point near k = (0, 0.05, 0.5). Here k is in the reciprocal axes of the conventional cell.", "In VASP's r²SCAN, the gap with spin–orbit coupling is 1.79 eV, against 1.82 eV without it."], "on_the_method": {"known_error": "On compounds with a large volume per atom in our tests, it missed measured formation enthalpies by 0.06 eV per atom and volumes by 1.7% on average. Its competing phases and elements may have used any of our builds. Put on one zero, their energies agreed within 0.13 meV per atom in nine of ten, but about one magnetic run in fifty ended in another state."}}, "run_times": {"relaxation_and_ground_state": ["The learned potential PET-OMat, first guess at the structure, which DFT may not use (12 atoms): 10 s on 4 vCPUs (Intel Xeon).", "Our DFT code, r²SCAN+rVV10 single point (12 atoms, 30 k-points, spin-polarised): 20 s on 4 vCPUs (Intel Xeon).", "Our DFT code, r²SCAN+rVV10 relaxation, 2 runs (12 atoms): 6 s (135 k-points, 3 steps) and 12 s (30 k-points, 6 steps) on 16 vCPUs.", "Our DFT code, r²SCAN+rVV10 single point with band energies, 2 runs (12 atoms, 30 k-points): 9 s (bands at 44 k-points) and 21 s (bands at 78 k-points) on 16 vCPUs (Intel Xeon).", "Our DFT code, r²SCAN+rVV10 single point with band energies (12 atoms, 30 k-points, bands at 27 k-points): 34 s on 4 vCPUs (Intel Xeon)."]}}